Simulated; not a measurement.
{"property": "adsorption energy", "adsorbate": "CH3F", "adsorbate_name": "fluoromethane", "adsorbate_formula": "CH3F", "surface": "bare RuAl(110)", "series": ["Adsorption of the fluoromethanes on bare RuAl(110), changing the number of F", "Adsorption of compounds of C on bare RuAl(110), changing the ligands", "Adsorption of CH3F on bare silicides and aluminides, changing the compound"], "definition": "The energy of the slab with one adsorbate, less those of the relaxed clean slab and the free adsorbate, so that a negative one means binding. It has no zero-point, thermal or spin–orbit term.", "method": "Plane-wave PAW DFT, with a dipole correction and Gaussian smearing of 0.2 eV, extrapolated to none. r²SCAN+rVV10 relaxed the slabs at a cutoff of 570 eV with a shifted 2×2 mesh, and their energies are single points with a Γ-centred 3×3 mesh. rev-vdW-DF2 and vdW-DF2 each relaxed the lowest structure and its references again, with no search of its own (so a looser form may be lower in it) and with the slab scaled to its own lattice, at 510 eV (570 for vdW-DF2). The free adsorbate is in a box, at Γ with 0.01 eV of smearing. The DFT code's cutoffs are the middle of a smooth edge, and its single points have its search for lower electronic states. The slab's runs have no spin, though r²SCAN+rVV10 would lower the clean one's free energy at this smearing by 0.04 eV by making it magnetic, which is probably an artefact.", "slab": "The slab was cut from the bulk crystal, with 4 atomic layers. The lowest 2 are held at the bulk's places. Its cell has 32 Ru and 32 Al, and one adsorbate on one side, which is 1.00 per nm².", "search": "The learned potential PET-MAD with D3 and another learned potential proposed poses from 208 starts and 48 further moves. DFT took a few steps in 10 trials, and went on to relax 3. The search was for the whole molecule, and didn't look for its reactions, whose products may lie much lower. Starts were put in contact, so a barrier may lie between the gas and a structure here.", "known_errors": "Against 16 measured energies of NH₃ and small organic molecules on Cu, Ag, Au and Pt, r²SCAN+rVV10 failed our check. It missed them by 0.22 eV on average (31% of their mean), always binding too strongly, and changes between like cases by 0.22 eV (42%). The other methods' errors in the energies were 11% in rev-vdW-DF2, 34% in vdW-DF2 and 55% in RPBE (4 cases). None of those adsorbates had F. Against the RPA on its own structures, on Cu, Ru, Mo and TiN, r²SCAN+rVV10 bound molecules more strongly by 0.42 eV on average (44%, in 38 cases), and atoms and radicals by 0.45 eV (12%, in 17). rev-vdW-DF2 did so by 21% and 13%. In 70 random cases, two searches that were at least as thorough as this one differed by over 0.05 eV in five (by up to 1.2 eV, or about 50%), and in a sixth only one of them found a minimum with the molecule whole. So a lower structure is missed in a few per cent or more. In 25 cases, 1.3 to 2 times the area moved the energy by 0.02 eV on average (1%), and 0.19 at most. On ten metallic faces two more held layers moved CO's and O's energies by 0.06 eV on average (2%), and by 0.13 at most.", "adsorption_energy_eV": {"r²SCAN+rVV10": -0.39, "rev-vdW-DF2": -0.28, "vdW-DF2": -0.25}, "agreement": "The 3 functionals agree on the sign. They span 0.14 eV, or 36% of r²SCAN+rVV10's value.", "in_r²SCAN+rVV10": {"geometry": {"about": "A bond here is a distance within 0.4 Å of the sum of two covalent radii, or 0.3 Å with H, and a partial one within about 0.7 Å.", "binding": "Its F is near enough to the surface's Ru for a long or partial bond.", "bonds_to_the_surface": {"adsorbate F (which had bonds to 1 C) to surface Ru": {"ang": [2.45], "bond_index_ICOBI": [0.08]}}, "height_of_its_lowest_F_over_the_outermost_Al_and_Ru_ang": 2.51, "its_most_changed_bonds_free_and_adsorbed_ang": {"C–F": [[1.386, 1.41]], "C–H": [[1.091, 1.089], [1.09, 1.092], [1.09, 1.088]]}, "largest_move_in_the_slab_but_for_H_ang": {"Ru": 0.07}, "shortest_distance_to_its_periodic_images_ang": 8.46}, "parts_of_the_energy_eV": {"straining_the_slab": 0.02, "straining_the_adsorbate": 0.01, "joining_the_two_in_those_shapes": -0.42}, "rVV10's_term_within_the_whole_eV": -0.16, "bader_charges_e": {"net_on_the_adsorbate's_atoms": -0.03, "at_its_closest_bonds_before_and_after": {"adsorbate F (which had bonds to 1 C)": [-0.67, -0.69], "surface Ru": [-1.84, -1.67]}}, "dipole_of_the_free_adsorbate_debye": 1.76, "work_function_clean_and_covered_eV": [4.82, 4.2], "d_band_centre_of_the_clean_site_from_the_fermi_level_eV": {"Ru": -0.92}, "vibrations": {"about": "Harmonic and unscaled. The slab is fixed. Modes against the surface are rough, and those under 100 cm⁻¹ aren't listed.", "free_per_cm": [3110, 3108, 3020, 1490, 1489, 1478, 1195, 1195, 1053], "adsorbed_per_cm": [3141, 3109, 3010, 1471, 1468, 1452, 1180, 1175, 972, 178, 122, 116], "change_of_zero_point_energy_on_adsorption_eV": 0.03}, "structure": {"about": "In Å, from the slab's nearest atom, with z along the outward normal.", "cell_ang": [[11.907, 0.0, 0.0], [-5.954, 8.42, 0.0], [0.0, 0.0, 23.0]], "adsorbate": ["C -1.16 -0.31 3.20", "H -1.24 -1.40 3.18", "H -2.03 0.15 2.73", "H -1.01 0.06 4.21", "F -0.03 0.05 2.44"], "nearest_atoms_of_the_slab": ["Ru 0.00 0.00 0.00", "Ru -2.98 0.00 -0.08", "Al -1.49 -2.11 -0.09", "Al -1.49 2.11 -0.08", "Al 1.50 2.10 -0.08", "Al 1.49 -2.10 -0.07", "Ru 3.00 0.00 -0.08", "Al -4.46 2.11 -0.06", "Al -4.46 -2.10 -0.07", "Ru 0.00 -4.21 -0.07"]}}, "as_the_other_functionals_relaxed_it": {"rev-vdW-DF2": {"lattice_longer_by_percent": 0.5, "distance_from_its_F_to_Ru_ang": 2.55}, "vdW-DF2": {"lattice_longer_by_percent": 2.7, "distance_from_its_F_to_Ru_ang": 2.72}}, "orbital_levels_from_the_vacuum_eV": {"about": "An empty level within 1.2 eV of the vacuum is left out.", "r²SCAN+rVV10": {"free_adsorbate": {"highest_filled": -8.42}}}, "runs_below": "They are those on the slab with its adsorbate, and any that ran out of memory. The references' had like inputs, and are left out with their warnings. The first steps were stopped after six on purpose, which the DFT code can call a failure.", "run_times": ["relaxations with a learned potential, and not DFT (69 atoms): 24 s on one shared H100.", "search for poses with the learned potential PET-MAD-S 1.6.0 and D3 (69 atoms): 823 s on 16 vCPUs (AMD EPYC).", "r²SCAN+rVV10 first steps from several poses in the DFT code, 3 runs (69 atoms): 169 to 1,389 s each on 8 vCPUs (AMD EPYC, Intel Xeon).", "r²SCAN+rVV10 relaxation, 2 runs (69 atoms): 255 to 353 s each on 8 vCPUs (AMD EPYC, Intel Xeon).", "r²SCAN+rVV10 forces at displaced structures, for vibrations, in the DFT code (69 atoms): 1,125 s on 8 vCPUs (AMD EPYC).", "r²SCAN+rVV10 single point (69 atoms): 1,192 s on 8 vCPUs (Intel Xeon).", "rev-vdW-DF2 relaxation (69 atoms): 81 s on 8 vCPUs (AMD EPYC).", "rev-vdW-DF2 single point (69 atoms): 44 s on 8 vCPUs (AMD EPYC).", "vdW-DF2 relaxation (69 atoms): 384 s on 8 vCPUs (Intel Xeon).", "vdW-DF2 single point (69 atoms): 91 s on 8 vCPUs (Intel Xeon)."]}